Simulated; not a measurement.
{"material": "amorphous La₄₂Ta₃₁Ge₂₇ oxide", "nominal_atomic_percent": {"Ge": 9.17, "La": 14.26, "O": 66.04, "Ta": 10.53}, "how_its_cells_were_made": "The learned potential PET-MAD-S 1.6 cooled 6 melts of about 98 atoms (starting temperature 3900 to 4400 K) at 86 to 96 K/ps, with its pressure corrected to DFT's, to 45% of their starting temperature, and then to 300 K in a few ps. VASP, in r²SCAN+rVV10 without spin, then relaxed each glass's atoms and volume at 0 K. Springs kept the hot anions from pairing. So fast a quench leaves more disorder than a real glass has, and the composition may really crystallise or unmix.", "cell": "Number 4 of 6. One cell's values scatter about the glass's.", "atoms_in_the_cell": {"Ge": 9, "La": 13, "O": 65, "Ta": 11}, "structure": {"method": "A learned potential's quench, last relaxed in r²SCAN+rVV10 by our DFT code.", "cubic_cell_side_angstrom": 11.297, "positions_angstrom": {"Ge": [[10.07, 5.1, 10.06], [2.02, 0.01, 10.56], [7.18, 5.6, 9.39], [9.42, 1.81, 5.39], [3.38, 8.05, 4.42], [0.51, 7.61, 5.96], [9.89, 6.01, 3.14], [3.63, 2.61, 6.2], [1.75, 6.48, 2.1]], "La": [[6.68, 2.15, 8.23], [8.78, 5.21, 6.44], [6.57, 2.41, 3.93], [5.17, 1.9, 0.66], [4.05, 4.58, 9.36], [4.28, 8.05, 0.81], [11.11, 8.56, 0.1], [9.77, 2.44, 1.75], [1.01, 4.46, 4.64], [0.23, 2.7, 8.42], [10.61, 10.22, 7.62], [6.98, 5.1, 1.23], [6.93, 7.71, 4.41]], "O": [[6.39, 0.49, 2.45], [6.71, 0.59, 10.2], [8.35, 4.89, 10.53], [8.79, 1.73, 3.8], [3.37, 0.93, 2.24], [10.73, 0.27, 2.59], [3.16, 6.8, 8.54], [4.15, 9.63, 4.65], [6.19, 9.39, 6.41], [0.8, 8.27, 7.61], [1.23, 4.97, 1.2], [10.14, 4.31, 3.59], [5.78, 0.85, 5.62], [4.48, 2.92, 7.65], [6.97, 4.56, 8.02], [8.38, 9.86, 3.44], [5.02, 3.51, 2.43], [1.3, 2.17, 3.9], [4.07, 8.99, 9.79], [1.7, 4.12, 9.52], [0.95, 2.17, 1.38], [8.15, 2.72, 6.2], [0.32, 6.54, 3.19], [10.72, 6.64, 10.36], [2.17, 7.34, 5.47], [6.83, 9.45, 9.17], [11.13, 6.03, 6.08], [3.37, 3.44, 0.12], [3.19, 0.9, 5.81], [3.76, 0.32, 10.46], [10.33, 0.24, 5.43], [1.5, 10.75, 0.87], [9.54, 1.21, 11.04], [8.32, 10.13, 0.58], [9.9, 9.85, 9.79], [2.75, 8.02, 2.79], [9.0, 6.23, 1.69], [1.96, 7.4, 0.58], [3.38, 9.48, 7.14], [4.22, 3.66, 4.94], [10.01, 4.55, 8.38], [5.6, 10.1, 0.44], [5.81, 3.22, 10.14], [4.65, 6.85, 4.55], [10.76, 3.69, 10.88], [5.82, 6.12, 10.36], [10.77, 8.88, 2.39], [9.01, 6.72, 4.48], [6.16, 8.53, 2.37], [8.13, 6.98, 8.85], [5.08, 11.28, 8.06], [7.52, 2.98, 1.67], [1.91, 2.98, 6.43], [8.87, 8.88, 6.85], [1.31, 1.53, 10.16], [6.54, 5.15, 3.85], [6.95, 6.84, 6.56], [1.52, 9.85, 9.64], [4.83, 6.06, 1.83], [0.89, 0.6, 7.34], [10.9, 2.63, 5.91], [8.88, 0.64, 8.39], [1.33, 10.96, 4.2], [2.68, 5.4, 3.26], [11.02, 8.99, 5.22]], "Ta": [[7.37, 8.33, 7.66], [4.79, 10.68, 6.18], [8.64, 11.24, 10.17], [1.51, 3.51, 0.07], [1.61, 0.7, 2.46], [4.63, 5.06, 3.46], [7.02, 10.15, 1.91], [1.13, 1.08, 5.52], [2.6, 8.51, 8.47], [5.31, 10.47, 9.81], [10.3, 10.07, 3.65]]}}, "density": {"method": "The volume that VASP's r²SCAN+rVV10 gave after the learned potential's quench.", "known_error": "It was 4% from the measured density (root mean square) in 45 oxide glasses and dense films.", "g_per_cm3": 6.32}, "thermal_conductivity": {"method": "Calculated by the harmonic theory of Allen and Feldman, in r²SCAN+rVV10 without spin, by our plane-wave PAW DFT code. That relaxed the cell's atoms again at its volume, to 0.003 eV/Å, and found its force constants by perturbation theory, at 500 eV and Γ. They were interpolated to 4×4×4 wavevectors, with the long-ranged forces of the Born charges. A mode's diffusivity sums its couplings to the others by the heat flux, and we gave that sum's delta function a Gaussian's standard deviation of 1 meV, which is four spacings of the lower half of the modes. The modes have Bose–Einstein statistics, and the structure is frozen at every temperature. Anharmonicity, the long free paths of sound waves, any electrons' heat and a film's interfaces are left out.", "known_error": "It usually reads low, and it failed its check on films. For about 55 bulk oxide glasses at room temperature, it gave a median 0.8 of the measured value, and 0.65 to 1.1 for eight in ten. About a quarter of those were measured as diffusivities, which we multiplied by our own heat capacities. For 19 oxide and nitride films the median was 0.8 too, but that range was 0.5 to 1.6, and it predicted the changes between one laboratory's films no better than assuming none. In–Zn and In–Ga–Zn oxides read 0.45 to 0.75, and no oxide of Hf or Zr could be checked. Other temperatures are nearly unchecked, and the cold values can be much lower still, as Si₃N₄'s was at 100 K.", "at_300_k_w_per_m_k": 0.626, "along_x_y_and_z_at_300_k_w_per_m_k": [0.635, 0.579, 0.664], "by_temperature_w_per_m_k": {"100 K": 0.356, "150 K": 0.462, "200 K": 0.536, "250 K": 0.588, "300 K": 0.626, "400 K": 0.674, "500 K": 0.702, "600 K": 0.718}}, "dielectric_response": {"method": "Perturbation theory in r²SCAN+rVV10 by our DFT code, on a shifted 2×2×2 mesh, with the ions' part from the harmonic modes at Γ. One soft mode can dominate that part in a cell.", "known_error": "These weren't themselves checked against measurements. In 356 oxide cells both constants were a median 2% above those of a method in VASP, whose static constant erred by about 25% against measured oxides. That one was 1.6 to 1.8 times too high for five of nine films with much La or Zr, and only 0.4 to 0.6 of the four highest measured constants, those of Nb₂O₅, SrTa₂O₆, LaLuO₃ and a bismuth borate.", "electronic_dielectric_constant": 3.85, "static_dielectric_constant": 16.7, "mean_born_charges_e": {"Ge": 3.57, "La": 4.24, "O": -2.3, "Ta": 5.63}}, "run_times": ["r²SCAN+rVV10 relaxation, perturbation theory with a field and Allen–Feldman sums in our DFT code (98 atoms): 635 s on 16 vCPUs (AMD EPYC)."]}